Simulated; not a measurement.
{"formula": "Li2PtF6", "space_group": "P4_2/mnm", "property": "Seebeck coefficient against doping and temperature", "of": {"carriers": "electrons"}, "method": {"name": "Boltzmann equation at a constant relaxation time, on r²SCAN's bands with spin–orbit coupling", "program": "The DFT code and BoltzTraP2 26.3.1", "known_error": "In our only tests with gaps over 1 eV in r²SCAN, on three oxides and TiCoSb, whose gaps reach 2.2 eV, it fell short of all 14 measured coefficients, typically by a third. Our checks add no k-points between the lines that a note describes, so a value can occasionally be off by several times what they show, above all where many bands cross near an edge, as in a supercell."}, "notes": ["Each mass is that of one parabolic band with as many electrons and the same conductivity or Seebeck coefficient.", "While one sign of carrier conducts, the coefficient depends on how the relaxation time changes with energy, and not on its length. The second set of values has scattering in proportion to the density of states, which in doped crystals missed measurements by more, nearly always falling short, and sometimes had the wrong sign.", "Doping only moves the Fermi level in the static crystal's bands, which is crude at 10²¹ per cm³. Phonon drag and polarons are left out, and whether the crystal can be so doped or so heated isn't calculated.", "The remaining notes are on the crystal's structure and ground state.", "In our tests on compounds of Rh, Ir, Pd, Pt or Au with oxygen or a halogen, the gap in r²SCAN was typically 30 to 50% narrower than HSE06's, which may itself be too wide.", "With spin–orbit coupling a gap in r²SCAN is usually too narrow, so it needn't be nearer the real one than the gap without."], "caution": "Some of these results are doubtful; see the notes after them.", "structure": {"cell": {"a": 4.624, "c": 9.117}, "sites": [["Li", "4e", 0, 0, 0.3366], ["Pt", "2a", 0, 0, 0], ["F", "4f", 0.2973, 0.2973, 0], ["F", "8j", 0.3063, 0.3063, 0.3379]], "relaxed_in": "r²SCAN", "starting_structure": "a calculated one from the Materials Project"}, "values": {"net_doping_per_cm3": [1e+18, 1e+19, 1e+20, 1e+21], "seebeck_coefficient_microvolt_per_K": {"300 K": [-781, -583, -384, -185], "600 K": [-821, -622, -424, -223], "900 K": [-850, -651, -453, -253]}, "seebeck_coefficient_with_scattering_by_density_of_states_microvolt_per_K": {"300 K": [-779, -580, -382, -186], "600 K": [-822, -624, -425, -225], "900 K": [-851, -652, -454, -254]}, "seebeck_coefficient_by_axis_microvolt_per_K": {"a": {"300 K": [-781, -583, -384, -185], "600 K": [-821, -622, -424, -223], "900 K": [-849, -651, -452, -253]}, "c": {"300 K": [null, null, null, null], "600 K": [null, null, null, null], "900 K": [null, null, null, null]}}, "conductivity_over_relaxation_time_1e18_per_ohm_m_s": {"300 K": [0.01, 0.1, 1.0, 9.9], "600 K": [0.0076, 0.076, 0.75, 7.2], "900 K": [0.0053, 0.053, 0.53, 5.0]}, "conductivity_over_relaxation_time_by_axis_1e18_per_ohm_m_s": {"a": {"300 K": [0.015, 0.15, 1.5, 15], "600 K": [0.011, 0.11, 1.1, 11], "900 K": [0.0079, 0.079, 0.79, 7.5]}, "c": {"300 K": [null, null, null, null], "600 K": [null, null, null, null], "900 K": [null, null, null, null]}}, "fermi_level_above_the_conduction_band_bottom_eV": {"300 K": [-0.19, -0.12, -0.06, 0.0], "600 K": [-0.41, -0.29, -0.17, -0.05], "900 K": [-0.66, -0.48, -0.3, -0.12]}, "conductivity_mass_in_electron_masses": {"300 K": [2.7, 2.7, 2.8, 2.8], "600 K": [3.7, 3.7, 3.7, 3.9], "900 K": [5.3, 5.3, 5.3, 5.6]}, "seebeck_mass_in_electron_masses": {"300 K": [9.3, 9.3, 9.2, 8.4], "600 K": [6.3, 6.3, 6.3, 5.9], "900 K": [5.3, 5.3, 5.2, 5.0]}, "highest_power_factor_over_relaxation_time_1e10_W_per_m_K2_s": {"300 K": 34, "600 K": 36, "900 K": 32}, "doping_at_that_power_factor_per_cm3": {"300 K": 1e+21, "600 K": 1e+21, "900 K": 1e+21}, "seebeck_coefficient_at_that_power_factor_microvolt_per_K": {"300 K": -185, "600 K": -223, "900 K": -253}, "gap_of_these_bands_eV": 2.93}, "ground_state": {"method": "r²SCAN", "program": "dft", "energy_above_hull_meV_per_atom": 0, "magnetic_order": "none"}, "notes_on_the_results": {"notes": ["The bands have a gap of 2.93 eV, against a gap of 3.09 eV without spin–orbit coupling.", "Within 0.3 eV of their bottom, the conduction bands have minima at M (one valley, shared by 2 bands), at Γ (one valley, 0.04 eV higher), at Z (one valley, 0.07 eV higher), at A (one valley, shared by 2 bands, 0.21 eV higher) and further off at other points. Valleys with a barrier of under 15 meV between them count as one. Where two bands cross, the interpolation can make the crossing look like a valley.", "The sums count the calculated bands' states within 1.2 eV of the band edges, with BoltzTraP2's limit on the Fermi function's argument (fd._FD_XMAX) set to 60. For the second set, our script finds the mean squared velocity at each energy in bins of 0.005 meV, on up to eight randomly shifted k-meshes.", "BoltzTraP2 interpolated the bands from 819 k-points that symmetry leaves distinct, and misses further points near the edges by about 1 meV. The crystal's lattice planes lie up to 9.1 Å apart, so each k-point near a band edge was put on a line of 16 across the zone, at right angles to those planes. As a check, the sums were repeated with lines of half as many, and with a Fourier series that is smoother from one line to the next, each time with other random shifts. That changes the given tables of Seebeck coefficients and conductivities by 1% or less, with a coefficient's size taken as at least 86 μV/K and at most 500. Any that it changes by over 5%, or doesn't give, is null, as is an axis's coefficient wherever its conductivity is. So is any mass or power factor that rests on one, or itself changes by over 10%, or whose best doping isn't settled.", "The values without an axis are for grains of all orientations side by side. It can conduct under 5% as well along c as it does at best, so the coefficient there is of little use.", "The highest power factor is sought among the dopings of 10¹⁷ to 10²¹ per cm³ that give the coefficient the carriers' own sign, and leave the Fermi level within 0.5 eV of the gap. At 300, 600 and 900 K it is still rising at one of those limits.", "The remaining notes are on the crystal's structure and ground state.", "The crystal's relaxation began in space group P2_1/c with 18 atoms in the primitive cell, and ended within 0.03 Å of the higher symmetry of space group P4_2/mnm."]}, "run_times": {"this_property": ["r²SCAN+SOC single point with band energies, 3 runs (18 atoms, 48 k-points): from 26 s (bands at 67 k-points) to 66 s (bands at 151 k-points) on 16 vCPUs (Intel Xeon), summing to 2.0 min.", "r²SCAN+SOC single point with band energies, 3 runs (18 atoms, 48 k-points): from 36 s (bands at 200 k-points) to 1.7 min (bands at 199 k-points) on 16 vCPUs (Intel Xeon), summing to 3.6 min.", "BoltzTraP2, band interpolation and Boltzmann transport, 3 runs (18 atoms, 10 bands): from 21 s (447 irreducible k-points) to 26 s (819 irreducible k-points) on 4 vCPUs (AMD EPYC), summing to 69 s.", "BoltzTraP2, band interpolation and search for valleys (18 atoms, 10 bands, 226 irreducible k-points): 4 s on 4 vCPUs (AMD EPYC).", "Together these used 95 vCPU-minutes."]}}